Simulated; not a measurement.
{"formula": "C16H14N2O4Zn", "space_group": "P-1", "property": "band gap", "method": {"name": "HSE06, without phonons or spin–orbit coupling, but for the values that name the coupling", "program": "dft", "known_error": "In our tests on crystals other than halides to which it gave 4 to 6 eV, HSE06 missed 14 measured band gaps by 0.4 eV on average, nearly always too narrow, and 28 edges of absorption by as much, either way."}, "notes": ["Coordinates of k are in the reciprocal axes of the conventional cell."], "structure": {"cell": {"a": 8.08, "b": 8.883, "c": 11.086, "alpha": 92.65, "beta": 106.83, "gamma": 95.98}, "sites": [["N", "2i", 0.1259, 0.2564, 0.1545], ["N", "2i", 0.1444, 0.5524, 0.316], ["H", "2i", 0.0676, 0.7908, 0.0138], ["H", "2i", 0.1254, 0.1115, 0.6043], ["H", "2i", 0.125, 0.0993, 0.8725], ["H", "2i", 0.1544, 0.518, 0.5012], ["H", "2i", 0.157, 0.6011, 0.1382], ["H", "2i", 0.333, 0.2949, 0.3169], ["H", "2i", 0.369, 0.7396, 0.5929], ["H", "2i", 0.3539, 0.1019, 0.4733], ["H", "2i", 0.3745, 0.8296, 0.2157], ["H", "2i", 0.415, 0.062, 0.8734], ["H", "2i", 0.4074, 0.8416, 0.0018], ["H", "2i", 0.4289, 0.0135, 0.6139], ["H", "2i", 0.4568, 0.5572, 0.1189], ["H", "2i", 0.4577, 0.814, 0.782], ["Zn", "2i", 0.0286, 0.6399, 0.7549], ["C", "2i", 0.0493, 0.0048, 0.5601], ["C", "2i", 0.0625, 0.8726, 0.6374], ["C", "2i", 0.0687, 0.2022, 0.0333], ["C", "2i", 0.1757, 0.1418, 0.9711], ["C", "2i", 0.2041, 0.591, 0.4407], ["C", "2i", 0.2056, 0.638, 0.2383], ["C", "2i", 0.2926, 0.2485, 0.2191], ["C", "2i", 0.3022, 0.543, 0.8667], ["C", "2i", 0.3268, 0.7155, 0.4913], ["C", "2i", 0.3279, 0.7645, 0.2823], ["C", "2i", 0.3497, 0.1358, 0.037], ["C", "2i", 0.393, 0.8053, 0.4119], ["C", "2i", 0.407, 0.188, 0.1647], ["C", "2i", 0.4692, 0.4919, 0.9371], ["C", "2i", 0.4694, 0.0618, 0.5364], ["C", "2i", 0.4745, 0.0766, 0.9756], ["O", "2i", 0.0429, 0.2478, 0.405], ["O", "2i", 0.1766, 0.8834, 0.7433], ["O", "2i", 0.2032, 0.5922, 0.9264], ["O", "2i", 0.2621, 0.54, 0.7477]], "relaxed_in": "r²SCAN+rVV10", "starting_structure": "a measured one from the Crystallography Open Database"}, "values": {"band_gap_eV": 4.5, "gap_type": "indirect", "valence_top_at": "zone-boundary point k = (0.5, −0.5, 0)", "conduction_bottom_at": "zone-boundary point k = (0, 0.5, 0)", "least_direct_gap_eV": 4.53, "least_direct_gap_at": "zone-boundary point k = (0.5, −0.5, 0)", "band_gap_with_spin_orbit_eV": 4.5}, "ground_state": {"method": "r²SCAN+rVV10", "program": "dft", "energy_above_hull_meV_per_atom": 189, "band_gap_eV": 3.1, "magnetic_order": "none"}, "notes_on_the_results": {"notes": ["Spin–orbit coupling doesn't change the gap in r²SCAN on this structure, and so is taken not to change HSE06's."]}, "run_times": {"this_property": ["HSE06 single point with band energies (74 atoms, 12 k-points, bands at 6 k-points): 42 s on 32 vCPUs (AMD EPYC).", "r²SCAN single point, 2 runs (74 atoms): 10 s (12 k-points) and 27 s (60 k-points) on 16 vCPUs (AMD EPYC).", "r²SCAN single point with band energies, 2 runs (74 atoms, 12 k-points): 27 s (bands at 45 k-points) and 40 s (bands at 95 k-points) on 16 vCPUs (AMD EPYC).", "r²SCAN+SOC single point with band energies (74 atoms, 12 k-points, with a search for the band edges over many further k-points): 35 s on 16 vCPUs (AMD EPYC).", "Together these used 59 vCPU-minutes.", "Of these, the runs added for a study of the band edges with spin–orbit coupling (methods run: r²SCAN, r²SCAN+SOC) used 37 vCPU-minutes.", "A calculation may also rest on runs that weren't added for it."]}}